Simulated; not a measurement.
{"formula": "BeCl2", "space_group": "Ibam", "property": "point defect", "of": {"defect": "Sc on Be's site"}, "method": {"name": "r²SCAN+rVV10 supercell at one k-point, searched from several starting structures in PBEsol, corrected for its size, and set against HSE06's band edges", "program": "VASP 6.6.1, with our DFT code for the band edges and the permittivity, and pydefect 0.10.1 for the correction"}, "notes": ["Charges from +1 to −3 were calculated, in a supercell of 48 atoms whose images lie 10.4 Å apart. There, at one mean-value k-point, away from Γ, VASP relaxed 19 defect structures with PBEsol, and then, with r²SCAN+rVV10, the best at each charge that the defect held. A relaxation stops, often at its first step in the second functional, once it is predicted to gain under 4 meV more in the first or 8 meV in the second, and that gain is counted. One that runs out of steps may have up to 50 meV left. The size correction (after Kumagai and Oba) uses a static permittivity of 3.0 to 4.8 by axis.", "The remaining notes are on the crystal's structure and ground state.", "A real form can lie above another if it is made at high pressure or temperature. DFT can also misrank two forms, as r²SCAN puts rutile above anatase, and hcp Co above bcc.", "The gap of a halide in r²SCAN+rVV10 is typically 25 to 35% too narrow, by our tests."], "caution": "Some of these results are doubtful; see the notes after them.", "values": {"host_band_gap_eV": 7.85, "stable_charges": [1, 0, -1, -2], "transition_levels": [{"charges": "+1/0", "above_valence_band_eV": 4.32, "below_conduction_band_eV": 3.53}, {"charges": "0/-1", "above_valence_band_eV": 6.6, "below_conduction_band_eV": 1.25}, {"charges": "-1/-2", "above_valence_band_eV": 7.74, "below_conduction_band_eV": 0.11}], "formation_energy_with_fermi_level_at_valence_band_top_eV": {"+1": -1.97, "0": 2.36, "-1": 8.96, "-2": 16.7, "-3": 25.53}, "formation_energy_with_fermi_level_in_mid_gap_eV": 1.96, "growth_for_these_energies": {"favours_the_defect": "most", "chemical_potentials_from_elements_at_0_K_eV": {"Sc": -2.43, "Be": 0.0}, "in_equilibrium_with": ["solid ScBe₁₃ from the Materials Project", "solid ScCl₃ from the Materials Project"]}, "unpaired_electrons": {"+1": 0, "0": 1, "-1": 0, "-2": 1}, "capture_of_a_carrier": {"charge_before": 0, "captures": "hole", "zero_phonon_line_eV": 4.32, "relaxation_energy_eV": 0.58, "mean_phonon_energy_meV": 45, "huang_rhys_factor": 13.0, "classical_barrier_to_nonradiative_capture_eV": 6.03, "emission_peak_if_radiative_eV": 3.74, "emission_width_at_300_K_eV": 0.45}}, "structure": {"cell": {"a": 5.155, "b": 9.693, "c": 5.204}, "sites": [["Be", "4a", 0, 0, 0.25], ["Cl", "8j", 0.2129, 0.1135, 0]], "relaxed_in": "r²SCAN+rVV10", "starting_structure": "a measured one from the Crystallography Open Database"}, "ground_state": {"method": "r²SCAN+rVV10", "program": "our DFT code", "energy_above_hull_meV_per_atom": 16, "magnetic_order": "none"}, "notes_on_the_results": {"notes": ["Aligned by the mean electrostatic potential, HSE06's valence-band top lies 0.63 eV below r²SCAN+rVV10's, and its conduction-band bottom 0.21 eV above r²SCAN+rVV10's, whose gap is 7.01 eV with the supercell's settings. Unless it is said below, a deep level stays put while those edges move, so its depth changes by that edge's shift.", "At a charge of +1, it has 5 Cl at 2.38 to 2.75 Å, where Be had 4 Cl at 2.03 Å, and lies 1.2 Å off the site, and 3 Cl atoms have moved 0.7 to 0.8 Å off their sites. At a charge of 0, with one unpaired electron and 97% of the atoms' spin on one Sc, it has 5 Cl at 2.42 to 2.89 Å and 2 Be at 2.94 Å, where Be had 4 Cl at 2.03 Å and 2 Be at 2.60 Å, and lies 1.3 Å off the site, and 2 Cl atoms have moved 0.8 Å away from the defect's site. At a charge of −1, it has 4 Cl at 2.31 to 2.59 Å and 1 Be at 2.42 Å, where Be had 4 Cl at 2.03 Å and 1 Be at 2.60 Å, and lies 0.8 Å off the site, and one Cl atom has moved 1.3 Å away from the defect's site. At a charge of −2, with one unpaired electron and 65% of the atoms' spin on one Be and one Sc, it has 4 Cl at 2.36 to 2.66 Å and 2 Be at 2.43 to 2.68 Å, where Be had 4 Cl at 2.03 Å and 2 Be at 2.60 Å, and lies 0.4 Å off the site, and 2 Be atoms have moved 1.2 Å off their sites.", "At a charge of 0 the defect can capture a hole from the valence-band top, which frees 4.32 eV. The atoms then move, by 3.2 amu^½ Å in mass-weighted distance, and give 0.58 eV to phonons, so the emission peaks at 3.74 eV. Of that relaxation, 0.18 eV is the correction for the cell's size, mostly for the ions' polarisation beyond it. The motion and its forces are only those within the cell. By the forces that set off that motion, the phonons' mean energy is 45 meV, and so the Huang–Rhys factor is 13. That makes the band 0.38 eV wide at half its height in the cold, and 0.45 eV at 300 K. The two states' parabolas cross 6.0 eV up, which is the classical barrier to capture without light. Any error in HSE06's gap passes into these energies. Stiff modes rule the phonons' mean energy, so the Huang–Rhys factor is a lower bound. The hole is taken from its band's edge, though by this method it first traps itself in this crystal, by 0.55 eV, which would lower the zero-phonon line by as much. In our tests in GaN, this method's emission peaks were 0.15 to 0.9 eV too low.", "Where Sc has a partly filled d or f shell, its levels are less sure, since r²SCAN misplaces such a shell. That near the conduction-band bottom, and at so high a charge, (−1/−2) may not lie in the gap at all, given the error of the correction for the cell's size.", "Cl₂ is taken as no richer than at 1000 K and 1 bar, and all else is at 0 K. With the Fermi level less than 1.97 eV above the valence-band top its energy is below zero, so it would form until it had pushed the Fermi level back. The supercell's shape and volume were held, and the strain around this Sc reaches its images, so the formation energies may be too high or too low.", "At a charge of −3, where it isn't stable, the last carriers may be the band's own, which only so small a cell holds near the defect. The size correction reaches 3.8 eV, so the energy at a charge of −2 and −3 is less sure. The level (−1/−2) lies inside r²SCAN's own conduction band, and would leave the gap if it moved with that edge to HSE06's. By this method, the last electron at a charge of −2 is bound hardly more deeply, if at all, than one that traps itself in the perfect crystal, which gains 0.83 eV with its self-interaction avoided. So it may belong or pass to the host, and that charge may not be stable. Only the nearest neighbours are listed, so longer bonds may be left out. HSE06 often makes so wide a gap too narrow, by a few tenths of an eV or, in the widest, by over 2 eV, so levels may lie further from one edge or both than is given, and one just inside the true gap may be missed. The edges' error also passes into the formation energies of charged states, and of those with a shallow or localised carrier.", "The remaining notes are on the crystal's structure and ground state.", "The crystal lies 16 meV per atom above another structure of this formula, a measured one (COD 1526854) in space group I4_1/acd."], "on_the_method": {"known_error": "Twenty donors' levels were 0.15 eV from measured ones on average, but the seven deeper than 0.1 eV were 0.4 off and the worst 1.4; formation energies were 0.5 eV off for Schottky and Frenkel pairs, nearly all in halides, and a like calculation of neutral oxygen vacancies was 0.8 eV off."}}, "run_times": {"this_property": ["Our DFT code, r²SCAN single point, 2 runs (6 atoms): 5 s (75 k-points) and 6 s (300 k-points) on 4 vCPUs (AMD EPYC).", "Our DFT code, r²SCAN single point with band energies, 2 runs (6 atoms, 75 k-points): 5 s (bands at 11 k-points) and 6 s (bands at 96 k-points) on 4 vCPUs (AMD EPYC).", "Our DFT code, HSE06 single point with band energies (6 atoms, 48 k-points, bands at 2 k-points): 14 s on 16 vCPUs (Intel Xeon).", "Our DFT code, r²SCAN single point with band energies (6 atoms, 128 k-points, bands at 4 k-points): 6 s on 4 vCPUs (Intel Xeon).", "Our DFT code, r²SCAN DFPT Γ-point phonons, permittivity and Born charges with their ground state (6 atoms, 75 k-points, further k-points of its own for the field's response): 11 s on 4 vCPUs (AMD EPYC).", "pydefect, finite-size charge corrections, 21 runs: 2 to 4 s each on 4 vCPUs (Intel Xeon), summing to 50 s.", "Its runs, timed or not, include those on the perfect crystal, and any on an element, but not those behind its hull of competing phases."]}}